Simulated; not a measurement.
{"formula": "Sr2RuO4", "space_group": "I4/mmm", "property": "the elastic constants, and the bulk, shear and Young's moduli, in a hybrid", "method": {"name": "small strains in a hybrid, starting from the crystal as relaxed in r²SCAN0", "program": "dft", "run_in": "r²SCAN0", "as_run": ["The DFT code strained the relaxed crystal in r²SCAN0. Its stresses aren't corrected for its coarse k-mesh, since r²SCAN may not hold this insulator's state."], "in_general": "The crystal is strained slightly along each independent direction, in the hybrid that relaxed it and its own magnetic order. Each cell's atoms are relaxed on a coarse k-mesh, and r²SCAN's change of stress on a fine one corrects for that, except in a magnetic or correlated insulator, or where a strain nearly closes r²SCAN's gap. The moduli are Hill's means at 0 K. The DFT code relaxes the crystal and each strained cell's atoms, and gives the stresses. Our own scripts combine them and fit the constants."}, "caution": "Some of these results are doubtful; see the notes after them.", "structure": {"cell": {"a": 3.865, "c": 12.661}, "sites": [["Sr", "4e", 0, 0, 0.3528], ["Ru", "2a", 0, 0, 0], ["O", "4c", 0, 0.5, 0], ["O", "4e", 0, 0, 0.1612]], "relaxed_in": "r²SCAN0", "starting_structure": "a measured one from the Crystallography Open Database"}, "values": {"bulk_modulus_in_GPa": 153, "shear_modulus_in_GPa": 82, "Young's_modulus_in_GPa": 209}, "notes_on_the_results": {"notes": ["The DFT code strained the relaxed crystal in r²SCAN0. Its stresses aren't corrected for its coarse k-mesh, since r²SCAN may not hold this insulator's state.", "Elastic constants in GPa (atoms relaxed under strains of about 1%, x along a and y in the plane of a and b, averaged over magnetic domains): C₁₁ = 328, C₁₂ = 77.8, C₁₃ = 74.6, C₃₃ = 276, C₄₄ = 66.1, C₆₆ = 62.0.", "A polycrystal, by Hill's mean: bulk modulus 153 GPa, shear modulus 82.2 GPa, Young's modulus 209 GPa, Poisson's ratio 0.27."]}, "run_times": {"this_calculation": ["r²SCAN0 relaxation in a fixed cell for the elastic constants, 7 runs (14 atoms, 90 k-points, spin-polarised): from 13 min (4 steps) to 2.2 h (8 steps) on 16 vCPUs, summing to 5.4 h."]}}